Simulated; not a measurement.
{"formula": "Ti2OsPtSb2", "space_group": "I-42d", "property": "relaxed structure and formation energy", "method": {"name": "r²SCAN", "program": "our DFT code", "known_error": "On compounds other than oxides and halides in our tests, it missed measured formation enthalpies by 0.06 eV per atom and volumes by 1.6% on average. Its competing phases and elements may have used any of our builds. Put on one zero, their energies agreed within 0.13 meV per atom in nine of ten, but about one magnetic run in fifty ended in another state."}, "notes": ["A learned potential took the relaxation's first steps, and DFT finished it. No distortion of lower symmetry was looked for, except any that an order of spins or orbitals brings, so the crystal may be unstable against one.", "The values with spin–orbit coupling rest on a further run, with no atom moved. All the others leave it out. In our tests on six compounds, our DFT code and VASP differed by 0.01 eV per atom on average in the coupling's effect on the formation energy.", "The hull is built from a list of measured and predicted phases of these elements, in the same method. Most of those were relaxed by a learned potential and then loosely by DFT, which in a few left the potential's cell as it was.", "In our tests the cohesive energies of 22 transition metals missed by 0.4 eV per atom on average, and a compound carries its elements' errors in proportion.", "Our list of phases has no other structure of this formula, so none was compared.", "With spin–orbit coupling a gap in r²SCAN is usually too narrow, so it needn't be nearer the real one than the gap without."], "caution": "Some of these results are doubtful; see the notes after them.", "structure": {"cell": {"a": 6.172, "c": 12.315}, "sites": [["Ti", "8d", 0.2431, 0.25, 0.125], ["Os", "4a", 0, 0, 0], ["Pt", "4b", 0, 0, 0.5], ["Sb", "8d", 0.755, 0.25, 0.125]], "relaxed_in": "r²SCAN", "before_relaxation": {"source": "a calculated one from the Open Quantum Materials Database", "space_group": "I-42d", "cell": {"a": 6.189, "c": 12.356}, "sites": [["Ti", "8d", 0.2424, 0.25, 0.125], ["Os", "4a", 0, 0, 0], ["Pt", "4b", 0, 0, 0.5], ["Sb", "8d", 0.7545, 0.25, 0.125]]}}, "values": {"formation_energy_eV_per_atom": -0.768, "energy_above_hull_meV_per_atom": 0, "cohesive_energy_eV_per_atom": 5.48, "band_gap_eV": 1.07, "gap_is_direct": true, "least_direct_gap_eV": 1.07, "density_g_per_cm3": 10.26, "volume_Å3_per_atom": 19.55, "magnetic_order": "none", "formation_energy_with_spin_orbit_eV_per_atom": -0.755, "band_gap_with_spin_orbit_eV": 0.94, "least_direct_gap_with_spin_orbit_eV": 0.94, "dimensions_of_bonding": 3, "is_polar": false, "nearest_neighbours_Å": {"Os–Sb": 2.65, "Ti–Os": 2.65, "Pt–Sb": 2.69}, "neighbours": {"Ti": "2 Os at 2.65 Å, 2 Pt at 2.70 Å and 6 Sb at 3.01 to 3.16 Å", "Os": "4 Ti at 2.65 Å and 4 Sb at 2.65 Å", "Pt": "4 Sb at 2.69 Å and 4 Ti at 2.70 Å", "Sb": "2 Os at 2.65 Å, 2 Pt at 2.69 Å and 6 Ti at 3.01 to 3.16 Å"}, "lowest_mixture_of_other_formulas": [{"formula": "Ti3Pt4Sb4", "space_group": "I-42m", "share_of_atoms": 0.367, "formation_energy_eV_per_atom": -0.875, "structure_is_from": "OQMD"}, {"formula": "TiOs", "space_group": "Pm-3m", "share_of_atoms": 0.333, "formation_energy_eV_per_atom": -0.806, "structure_is_from": "the Materials Project"}, {"formula": "TiSb2", "space_group": "I4/mcm", "share_of_atoms": 0.2, "formation_energy_eV_per_atom": -0.417, "structure_is_from": "the Materials Project"}, {"formula": "PtSb2", "space_group": "Pa-3", "share_of_atoms": 0.1, "formation_energy_eV_per_atom": -0.53, "structure_is_from": "the Materials Project"}], "energy_above_that_mixture_meV_per_atom": -42}, "notes_on_the_results": {"notes": ["The formation energy is relative to ω-Ti (lower in r²SCAN than its usual form), hcp Os, fcc Pt and rhombohedral Sb.", "The relaxed crystal is itself among the listed phases, one from OQMD.", "No moments survive from a start with parallel spins.", "The band gap is direct, at Γ. The conduction bands are as low at the zone-boundary point k = (0, 0, 1), to within 0.01 eV. Here k is in the reciprocal axes of the conventional cell.", "Without spin–orbit coupling, a narrow gap in r²SCAN of a compound of Sb, Te, Hg or Tl can be too wide as well as too narrow."]}, "run_times": {"relaxation_and_ground_state": ["The learned potential PET-MAD, first guess at the structure, which DFT may not use (12 atoms): 14 s on 4 vCPUs (AMD EPYC).", "Our DFT code, r²SCAN single point, 3 runs (12 atoms): from 6 s (32 k-points) to 17 s (36 k-points, spin-polarised) on 4 vCPUs, summing to 38 s.", "Our DFT code, r²SCAN relaxation (12 atoms, 36 k-points, 5 steps): 18 s on 4 vCPUs (Intel Xeon).", "Our DFT code, r²SCAN single point with band energies, 2 runs (12 atoms, 36 k-points): 12 s (bands at 13 k-points) and 21 s (bands at 49 k-points) on 4 vCPUs.", "Our DFT code, r²SCAN+SOC single point with band energies, 2 runs (12 atoms, 32 k-points): 11 s (bands at 8 k-points) and 12 s (with a search for the band edges over many further k-points) on 16 vCPUs (AMD EPYC).", "Together these used 13 vCPU-minutes."]}}